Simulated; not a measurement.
{"formula": "BaSnO3", "space_group": "Pm-3m", "property": "spin–orbit splittings at the band edges", "method": {"name": "r²SCAN with spin–orbit coupling", "program": "dft", "known_error": "In our tests on 11 semiconductors with no atom heavier than tellurium, r²SCAN's split-off energies were typically 5% under the measured ones (in Carrier and Wei, arXiv:cond-mat/0403409), while its gaps are usually too narrow, and its spin splittings have had only one test against measurement (Sakano et al., arXiv:1205.3005)."}, "notes": ["The bands, and so the gap, were made self-consistent with spin–orbit coupling, with no atom moved.", "The crystal has an inversion, which with time reversal keeps every level twofold, so no band's spins are split.", "The remaining notes are on the crystal's structure and ground state.", "The gap of an oxide of Zn, Cd, In or tetravalent Sn in r²SCAN is often half the real one."], "structure": {"cell": {"a": 4.131}, "sites": [["Ba", "1a", 0, 0, 0], ["Sn", "1b", 0.5, 0.5, 0.5], ["O", "3c", 0, 0.5, 0.5]], "relaxed_in": "r²SCAN", "starting_structure": "a measured one from the Crystallography Open Database"}, "values": {"r²SCAN_gap_without_the_coupling_eV": 1.56, "r²SCAN_gap_with_the_coupling_eV": 1.57, "valence_top_at": "R", "conduction_bottom_at": "Γ", "valence_split_off_energy_eV": 0.018, "valence_spin_splitting_meV": 0, "valence_spin_splitting_coefficient_α_eV_Å": 0, "conduction_spin_splitting_meV": 0, "conduction_spin_splitting_coefficient_α_eV_Å": 0}, "measured": ["The measured band gap is 3.17 eV, an indirect gap, at 5 K, by optical absorption, on a single crystal, taken here to be of the form with space group Pm-3m (Galazka et al., Journal of Physics: Condensed Matter, 2017).", "A measured gap includes the effects of vibrations and of spin–orbit coupling, which usually narrow it, and an optical one is lower again by the exciton's binding. Where the gap is indirect, a value that isn't said to be direct or indirect may be the lowest direct gap.", "Measured: band gap 3.1 eV (perovskite).", "Measured: band gap 3.17 eV (cubic perovskite, single crystal, 5 K, optical absorption)."], "ground_state": {"method": "r²SCAN", "program": "dft", "energy_above_hull_meV_per_atom": 0, "magnetic_order": "none"}, "notes_on_the_results": {"notes": ["Without the coupling, the valence edge at R is a threefold level. With it, the edge there is fourfold, counting spins, and a twofold level lies 18 meV lower, which is the split-off energy.", "Without the coupling, the conduction edge isn't a threefold level that lies clear of the other bands, so it gets no split-off energy."]}, "run_times": {"this_property": ["r²SCAN+SOC single point with band energies (5 atoms, 128 k-points, with a search for the band edges): 24 s on 4 vCPUs (Intel Xeon)."]}}